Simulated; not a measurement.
{"formula": "Cs4CaGe3Br12", "space_group": "Im-3m", "property": "band gap", "method": {"name": "HSE06, without phonons or spin–orbit coupling, but for the values that name the coupling", "program": "dft", "known_error": "In our tests on 31 oxides and halides of Zn, Cd, Ga, In, Ge, Sn or Sb, HSE06's gap was nearly always narrower than the measured one, by 0.55 eV on average."}, "notes": ["Whether the gap is direct is left open, since the calculated cell is nearly 4 copies of a smaller one, whose bands it folds together.", "The change that spin–orbit coupling makes to the gap is from HSE06 made self-consistent with it."], "structure": {"cell": {"a": 11.09}, "sites": [["Cs", "8c", 0.25, 0.25, 0.25], ["Ca", "2a", 0, 0, 0], ["Ge", "6b", 0, 0.5, 0.5], ["Br", "12d", 0.25, 0, 0.5], ["Br", "12e", 0.2537, 0, 0]], "relaxed_in": "r²SCAN+rVV10", "starting_structure": "a calculated one from the Alexandria database"}, "values": {"band_gap_eV": 2.13, "gap_type": null, "least_direct_gap_eV": null, "band_gap_with_spin_orbit_eV": 2.01}, "ground_state": {"method": "r²SCAN+rVV10", "program": "dft", "energy_above_hull_meV_per_atom": 20, "band_gap_eV": 1.72, "magnetic_order": "none"}, "run_times": {"this_property": ["HSE06 single point with band energies (20 atoms, 3×3×3 k-mesh, bands at 2 k-points): 44 s on 16 vCPUs (Intel Xeon).", "r²SCAN+SOC single point with band energies (20 atoms, 2×2×2 k-mesh, with a search for the band edges over many further k-points): 20 s on 16 vCPUs (Intel Xeon).", "HSE06 single point (20 atoms, 2×2×2 k-mesh): 14 s on 16 vCPUs (Intel Xeon).", "HSE06+SOC single point (20 atoms, 2×2×2 k-mesh): 1.7 min on 16 vCPUs (Intel Xeon).", "r²SCAN single point, 2 runs (20 atoms): 16 s (3×3×3 k-mesh) and 28 s (4×4×4 k-mesh) on 4 vCPUs (Intel Xeon).", "r²SCAN single point with band energies (20 atoms, 3×3×3 k-mesh, bands at 22 k-points): 19 s on 16 vCPUs (Intel Xeon).", "r²SCAN single point with band energies (20 atoms, 3×3×3 k-mesh, bands at 9 k-points): 30 s on 4 vCPUs (Intel Xeon).", "Together these used 58 vCPU-minutes."]}}